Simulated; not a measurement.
{"property": "adsorption energy", "adsorbate": "SiMe3(NEt2)", "adsorbate_name": "(diethylamino)trimethylsilane", "adsorbate_formula": "C7H19NSi", "surface": "TiN(111), with a full layer of NH in the places of the next N", "series": ["Adsorption of trimethylsilyl compounds, Me3SiX, on TiN(111), with a full layer of NH in the places of the next N, changing the group X", "Adsorption of SiMe3(NEt2) on TiN(111), changing how the surface is ended"], "definition": "The energy of the slab with one adsorbate, less those of the relaxed clean slab and the free adsorbate, so that a negative one means binding. It has no zero-point, thermal or spin–orbit term.", "method": "Plane-wave PAW DFT, with a dipole correction and Gaussian smearing of 0.2 eV, extrapolated to none. r²SCAN+rVV10 relaxed the slabs at a cutoff of 570 eV with a shifted 2×2 mesh, and their energies are single points with a shifted 3×3 mesh. rev-vdW-DF2 and vdW-DF2 each relaxed the lowest structure and its references again, with no search of its own (so a looser form may be lower in it) and with the slab scaled to its own lattice, at 510 eV (570 for vdW-DF2). The free adsorbate is in a box, at Γ with 0.01 eV of smearing, relaxed from a conformer that the learned potential OrbMol chose. The DFT code's cutoffs are the middle of a smooth edge, and its single points have its search for lower electronic states. The slab's runs have no spin.", "slab": "The slab was cut from the bulk crystal, with 7 atomic layers, of which 4 are Ti. The lowest 3 are held at the bulk's places. A held layer of O covers its back. Its cell has 48 Ti, 48 N, 12 H and 12 O, and one adsorbate on one side, which is 1.08 per nm².", "search": "The learned potential PET-MAD with D3 and another learned potential proposed poses from 240 starts and 48 further moves. DFT took a few steps in 10 trials, and went on to relax 4. The search was for the whole molecule, and didn't look for its reactions, whose products may lie much lower. Starts were put in contact, so a barrier may lie between the gas and a structure here.", "known_errors": "This sort of face wasn't checked against measurements. On others r²SCAN+rVV10 mostly bound small adsorbates too strongly, with mean errors of 23% for atoms, radicals and CO on bare metals, 31% for other molecules there and 41% on bare conducting compounds. Against the RPA on its own structures, on Cu, Ru, Mo and TiN, r²SCAN+rVV10 bound molecules more strongly by 0.42 eV on average (44%, in 38 cases), and atoms and radicals by 0.45 eV (12%, in 17). rev-vdW-DF2 did so by 21% and 13%. In 70 random cases, two searches that were at least as thorough as this one differed by over 0.05 eV in five (by up to 1.2 eV, or about 50%), and in a sixth only one of them found a minimum with the molecule whole. So a lower structure is missed in a few per cent or more. In 25 cases, 1.3 to 2 times the area moved the energy by 0.02 eV on average (1%), and 0.19 at most. On ten metallic faces two more held layers moved CO's and O's energies by 0.06 eV on average (2%), and by 0.13 at most.", "notes": ["The full, ordered layer is an idealised ending."], "adsorption_energy_eV": {"r²SCAN+rVV10": -0.71, "rev-vdW-DF2": -0.62, "vdW-DF2": -0.64}, "agreement": "The 3 functionals agree on the sign. They span 0.09 eV, or 13% of r²SCAN+rVV10's value.", "log10_of_the_desorption_rate_per_s": {"about": "Only an estimate, which takes the binding energy for the barrier. Its prefactor of 1e16 per second is assumed, and could be off by two or three powers of ten. Each 0.1 eV of error in the energy is about another, and r²SCAN+rVV10 mostly binds too strongly, so the true rate is probably higher, and may lie outside the range. A reaction may come first.", "150 °C": {"r²SCAN+rVV10": 8, "range_over_the_functionals": [8, 9]}, "300 °C": {"r²SCAN+rVV10": 10, "range_over_the_functionals": [10, 11]}}, "in_r²SCAN+rVV10": {"geometry": {"about": "A bond here is a distance within 0.4 Å of the sum of two covalent radii, or 0.3 Å with H.", "binding": "No atom of it is within bonding distance of the surface, and it has no ordinary hydrogen bond.", "pair_that_comes_nearest_to_a_bond_ang": {"adsorbate H to surface H": 2.03}, "height_of_its_lowest_C_over_the_outermost_N_ang": 3.17, "largest_move_in_the_slab_but_for_H_ang": {"Ti": 0.02}, "shortest_distance_to_its_periodic_images_ang": 3.44}, "parts_of_the_energy_eV": {"straining_the_slab": 0.01, "straining_the_adsorbate": 0.01, "between_its_periodic_images_without_the_slab": -0.03, "joining_the_two_in_those_shapes": -0.7}, "rVV10's_term_within_the_whole_eV": -0.55, "bader_charges_e": {"net_on_the_adsorbate's_atoms": 0.0}, "dipole_of_the_free_adsorbate_debye": 0.35, "work_function_clean_and_covered_eV": [2.49, 2.52], "other_relaxed_structures": [{"binding": "No atom of it is within bonding distance of the surface. It accepts 1 hydrogen bond.", "energy_from_the_same_zero_eV": -0.68}], "structure": {"about": "In Å, from the slab's nearest atom, with z along the outward normal.", "cell_ang": [[10.347, 0.0, 0.0], [-5.174, 8.961, 0.0], [0.0, 0.0, 31.0]], "adsorbate": ["Si 0.79 2.30 3.16", "C 0.98 4.09 2.62", "H 1.13 4.17 1.54", "H 1.84 4.56 3.11", "H 0.10 4.67 2.89", "C -0.65 1.51 2.27", "H -0.55 1.55 1.19", "H -0.79 0.46 2.57", "H -1.57 2.04 2.54", "C 0.45 2.29 5.00", "H 0.28 1.27 5.36", "H -0.44 2.88 5.24", "H 1.28 2.71 5.57", "C 2.11 -1.04 3.17", "C 2.28 0.11 2.18", "N 2.24 1.43 2.77", "C 3.50 1.87 3.35", "C 4.46 2.44 2.31", "H 2.19 -2.01 2.66", "H 2.87 -1.01 3.95", "H 1.13 -0.99 3.65", "H 3.23 -0.01 1.64", "H 1.51 0.04 1.40", "H 3.30 2.64 4.11", "H 3.99 1.04 3.89", "H 4.67 1.71 1.53", "H 4.02 3.32 1.84", "H 5.42 2.73 2.77"], "nearest_atoms_of_the_slab": ["H 0.00 0.00 0.00", "H 0.05 3.14 0.01", "H 5.26 3.11 0.00", "H 2.67 4.59 0.02", "H 2.65 -1.44 0.01", "H -2.55 1.58 0.01", "H 5.27 0.06 0.02", "H 2.63 1.65 0.02", "H 0.07 6.06 0.02", "N 0.06 0.10 -1.01", "N 0.07 3.09 -1.00", "N -2.53 1.59 -1.00", "N 5.24 3.10 -1.01", "N 2.66 4.58 -1.00", "N 2.65 -1.40 -1.00", "N 5.24 0.10 -1.00", "N 2.65 1.60 -0.99", "N 0.07 6.07 -1.00", "H 5.24 6.06 0.02", "Ti 0.93 1.60 -2.05", "H 2.65 -4.39 0.02", "H -2.53 -1.40 0.02", "Ti 0.94 4.58 -2.07", "Ti 3.51 0.11 -2.05", "Ti -1.67 0.11 -2.08", "Ti -1.66 3.09 -2.07", "Ti 0.93 -1.39 -2.08", "Ti 6.10 1.60 -2.07"]}}, "as_the_other_functionals_relaxed_it": {"rev-vdW-DF2": {"lattice_longer_by_percent": 0.1, "distance_from_its_H_to_H_ang": 2.08}, "vdW-DF2": {"lattice_longer_by_percent": 2.5, "distance_from_its_H_to_H_ang": 2.15}}, "orbital_levels_from_the_vacuum_eV": {"about": "An empty level within 1.2 eV of the vacuum is left out.", "r²SCAN+rVV10": {"free_adsorbate": {"highest_filled": -4.85}}}, "runs_below": "They are those on the slab with its adsorbate, and any that ran out of memory. The references' had like inputs, and are left out with their warnings. The first steps were stopped after six on purpose, which the DFT code can call a failure.", "run_times": ["relaxations with a learned potential, and not DFT (148 atoms): 44 s on one shared H100.", "search for poses with the learned potential PET-MAD-S 1.6.0 and D3 (148 atoms): 1,957 s on 16 vCPUs (AMD EPYC).", "r²SCAN+rVV10 first steps from several poses in the DFT code, 3 runs (148 atoms): 999 to 3,696 s each on 8 vCPUs (AMD EPYC, Intel Xeon).", "r²SCAN+rVV10 relaxation, 3 runs (148 atoms): 86 to 668 s each on 8 vCPUs (AMD EPYC, Intel Xeon).", "run in the DFT code that needed more memory, 2 runs: 398 to 626 s each on 8 vCPUs (AMD EPYC).", "r²SCAN+rVV10 single point (148 atoms): 1,858 s on 16 vCPUs (Intel Xeon).", "r²SCAN+rVV10 single point, 3 runs (148 atoms): 512 to 1,139 s each on 8 vCPUs (AMD EPYC).", "rev-vdW-DF2 relaxation (148 atoms): 1,215 s on 8 vCPUs (Intel Xeon).", "rev-vdW-DF2 single point (148 atoms): 115 s on 8 vCPUs (AMD EPYC).", "vdW-DF2 relaxation (148 atoms): 2,024 s on 8 vCPUs (Intel Xeon).", "vdW-DF2 single point (148 atoms): 131 s on 16 vCPUs (AMD EPYC)."]}